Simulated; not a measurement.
{"formula": "TbIr2Si2", "space_group": "I4/mmm", "property": "surface energy and work function", "of": {"face": "(0 0 1)", "termination": "half a plane of Tb, with Si at 1.22 Å beneath it as cut"}, "method": {"name": "r²SCAN on a slab", "program": "our DFT code", "known_error": "In our r²SCAN tests, work functions were 0.2 eV too low on average and up to 0.7 (37 faces of 16 crystals), and five elements' mean surface energies within 21% of measurement; compounds' are untested."}, "notes": ["The surface stress is rough: in our test on one face of a metal, it went from 0.8 to 1.9 N/m with the mesh and the thickness.", "The cut leaves half of one plane on each side, and a face that ends in a whole plane can have very different values.", "The cut breaks 24.2 Tb–Ir (3.21 Å), 24.2 Tb–Si (3.12 Å) and 6.1 Si–Si (2.43 Å) bonds per nm², for the two new faces together.", "The slab is bare and stoichiometric. A learned potential (PET-OMat) chose its cut and starting positions, from which r²SCAN relaxed it. A reconstruction may have been missed, and no other thickness was tried.", "The values leave out spin–orbit coupling.", "The remaining notes are on the crystal's structure and ground state.", "Tb is calculated as trivalent, with its 4f electrons held in the core, so their moment and levels are left out. Its PAW file is pslibrary's, regenerated with an added f projector that was set by agreement with VASP.", "The ground state's values with spin–orbit coupling are our DFT code's without it, plus the changes that VASP finds in r²SCAN, since our DFT code can't add it with our PAW files that hold 4f electrons in the core."], "caution": "The crystal's structure or ground state is in some doubt; see the notes after the results.", "values": {"surface_energy_J_per_m2": 1.74, "work_function_eV": 2.84, "tensile_surface_stress_averaged_over_directions_N_per_m": 0.8, "outer_atoms_move_out_from_slab_middle_A": {"Tb": -0.35}}, "structure": {"cell": {"a": 4.063, "c": 9.941}, "sites": [["Tb", "2a", 0, 0, 0], ["Ir", "4d", 0, 0.5, 0.25], ["Si", "4e", 0, 0, 0.3777]], "relaxed_in": "r²SCAN", "starting_structure": "a measured one from the Crystallography Open Database", "slab": {"atoms": 30, "thickness_A": 14.9, "surface_cell": {"a": 4.06, "b": 8.13, "gamma": 90.0}}}, "ground_state": {"method": "r²SCAN", "program": "our DFT code", "energy_above_hull_meV_per_atom": 0, "magnetic_order_without_4f_moments": "none"}, "notes_on_the_results": {"notes": ["Another cut of this face gives 1.7 J/m², as the mean of its two sides.", "The remaining notes are on the crystal's structure and ground state.", "Learned potentials relaxed some other structures of this formula and put them higher, and DFT didn't calculate them, so one may still be lower."]}, "run_times": {"this_property": ["The learned potential PET-OMat, first guess at the structure, which DFT may not use (5 atoms): 9 s on 4 vCPUs (Intel Xeon).", "The learned potential PET-OMat, screening and relaxations of candidate slabs, 3 runs (at most 112 atoms): from 28 s (1 face) to 2.1 min (13 faces) on 16 vCPUs (AMD EPYC), summing to 3.5 min.", "Our DFT code, r²SCAN relaxation in a fixed cell, 5 runs (cell with vacuum): from 12 s (15 atoms, 81 k-points, 5 steps) to 73 s (40 atoms, 35 k-points, 5 steps) on 16 vCPUs (AMD EPYC), summing to 3.4 min.", "Our DFT code, r²SCAN single point, 4 runs: from 11 s (5 atoms, 14×14×14 k-mesh) to 46 s (5 atoms, 2,548 k-points) on 4 vCPUs (AMD EPYC), summing to 2.1 min.", "Our DFT code, r²SCAN single point, 6 runs: from 18 s (10 atoms, 1,372 k-points) to 78 s (40 atoms, 70 k-points, cell with vacuum) on 16 vCPUs (AMD EPYC), summing to 4.3 min.", "Together these used 3.1 vCPU-hours.", "These runs were for 5 cuts of its faces together."]}}